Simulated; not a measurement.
{"formula": "Mg2CuAu4Sn", "space_group": "R-3m", "property": "plasma frequency and Fermi velocity", "method": {"name": "r²SCAN", "program": "The DFT code and BoltzTraP2 26.3.1", "known_error": "In our tests on 28 metals, its plasma frequencies missed the measured ones by 13% in the median and were mostly too high, most of all in the magnets Fe and FeSn, at 1.7 and 2.6 times the measured."}, "notes": ["BoltzTraP2 interpolated the bands from 396 irreducible k-points. The sums over the Fermi surface are at 300 K, without spin–orbit coupling. The plasma frequency is Drude's, unscreened. All electrons are taken to have one mean free path λ, which isn't calculated. Correlations that make electrons heavier are left out."], "structure": {"cell": {"a": 4.572, "c": 23.277}, "sites": [["Mg", "6c", 0, 0, 0.2531], ["Cu", "3a", 0, 0, 0], ["Au", "6c", 0, 0, 0.1155], ["Au", "6c", 0, 0, 0.3687], ["Sn", "3b", 0, 0, 0.5]], "relaxed_in": "r²SCAN", "starting_structure": "a calculated one from the Alexandria database"}, "values": {"plasma_frequency_eV": 7.05, "rms_fermi_velocity_1e5_m_per_s": 11.3, "resistivity_times_mean_free_path_1e-16_ohm_m2": 11.5, "lowest_plasma_frequency_eV": 6.88, "highest_plasma_frequency_eV": 7.13, "resistivity_times_mean_free_path_along_best_axis_1e-16_ohm_m2": 11.2, "resistivity_times_mean_free_path_along_worst_axis_1e-16_ohm_m2": 12.1}, "ground_state": {"method": "r²SCAN", "program": "dft", "energy_above_hull_meV_per_atom": 68, "magnetic_order": "none"}, "notes_on_the_results": {"notes": ["The plasma frequency is 7.13 eV in the ab plane and 6.88 along c, with a root mean square of 7.05. On their own k-mesh, these sums have 0.26 states per eV and atom at the Fermi level.", "The resistivity times λ is 11.2 × 10⁻¹⁶ Ω m² in the ab plane and 12.1 along c, with a harmonic mean of 11.5."]}, "run_times": {"this_property": ["r²SCAN single point with band energies, 2 runs (8 atoms, 392 k-points): 16 s (bands at 58 k-points) and 23 s (bands at 144 k-points) on 4 vCPUs (AMD EPYC).", "r²SCAN single point with band energies, 3 runs (8 atoms, 392 k-points): from 14 s (bands at 320 k-points) to 15 s (bands at 396 k-points) on 16 vCPUs (AMD EPYC), summing to 44 s.", "BoltzTraP2, band interpolation and Boltzmann transport, 3 runs (8 atoms, 5 bands): from 13 s (144 irreducible k-points) to 26 s (58 irreducible k-points) on 4 vCPUs (AMD EPYC), summing to 61 s.", "Together these used 18 vCPU-minutes."]}}